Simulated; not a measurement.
{"formula": "Sc2CrC2", "space_group": "C2/m", "property": "Bader charges", "method": {"name": "r²SCAN, with Bader's analysis of the density", "program": "our DFT code", "known_error": "In our tests on over 100 crystals, our DFT code's and VASP's mean charges of an element differed by 0.01 e in the median, and by about 0.3 e at most, in perchlorates, where our DFT code's match a calculation with all the electrons."}, "notes": ["Sites are numbered by element in the order of the structure's list, and are given only where an element's atoms differ by 0.05 e or more.", "A Bader charge is not an oxidation state: in a salt it's usually smaller, and in an alloy it also counts how the atoms share the space.", "Our own script averages the atoms' charges, and gives any maximum of the density on a bond between two like atoms of a non-metal or metalloid to those atoms.", "Electrons between the atoms, as in an electride, count as an atom's unless the density has a maximum there.", "The remaining notes are on the crystal's structure and ground state.", "r²SCAN puts the magnetic metals Cr, Fe and Co too low in energy beside many of their compounds, so one that has been made can seem unstable, most of all where that element is among its competing phases.", "r²SCAN can give a metal moments that are too large, or that the real one lacks, and can choose the wrong order."], "structure": {"cell": {"a": 10.307, "b": 4.695, "c": 6.271, "beta": 116.78}, "sites": [["Sc", "4i", 0.0249, 0, 0.2622], ["Sc", "4i", 0.3244, 0, 0.8914], ["Cr", "4i", 0.3619, 0, 0.377], ["C", "4i", 0.1824, 0, 0.1103], ["C", "4i", 0.4916, 0, 0.7235]], "relaxed_in": "r²SCAN", "starting_structure": "a calculated one from the Alexandria database"}, "values": {"mean_charges_e": {"Sc": 1.65, "Cr": 0.56, "C": -1.93}, "charges_of_unlike_sites_e": {"Sc1": 1.61, "Sc2": 1.69, "C1": -1.98, "C2": -1.88}, "mean_basin_volumes_Å3": {"Sc": 10.6, "Cr": 15.7, "C": 15.4}}, "ground_state": {"method": "r²SCAN", "program": "our DFT code", "energy_above_hull_meV_per_atom": 67, "magnetic_order": "antiferromagnetic"}, "run_times": {"this_property": ["Our DFT code, r²SCAN single point with Bader charges (20 atoms, 384 k-points, spin-polarised): 1.7 min on 16 vCPUs (AMD EPYC)."]}}